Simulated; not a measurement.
{"formula": "HfMn3Rh4", "space_group": "Im-3m", "property": "magnetic moments under pressure", "method": {"name": "r²SCAN, from cells of slightly less and more volume with the shape and atoms relaxed, at 0 K", "program": "dft", "known_error": "In our tests of r²SCAN on three strongly magnetic metals, the net moment's fall with pressure was within 12% of the measured one in two of them, but three times too small in YFe₂, and in 29 crystals whose d ln m/d ln V was 1 or more, another meta-GGA found no magnetic order in half, and typically differed by a factor of two in the rest."}, "notes": ["r²SCAN can give V, Cr or Mn moments that are too large, or that the real metal lacks, and may then make it far too soft. In one test, on ten metals in which a third or more of the atoms were of those elements and had at least 1 μB, three bulk moduli were 24 to 43% below the measured ones, and the rest within 18%.", "The values leave out spin–orbit coupling.", "The remaining notes are on the crystal's structure and ground state.", "r²SCAN can give a metal moments that are too large, or that the real one lacks, and can choose the wrong order.", "r²SCAN's large moments on Mn made several metals' volumes over 5% too large in our tests."], "caution": "The crystal's structure or ground state is in some doubt; see the notes after the results.", "values": {"log_moment_slope_with_log_volume": 0.36, "hydrostatic_bulk_modulus_GPa": 183}, "structure": {"cell": {"a": 6.187}, "sites": [["Hf", "2a", 0, 0, 0], ["Mn", "6b", 0, 0.5, 0.5], ["Rh", "8c", 0.25, 0.25, 0.25]], "relaxed_in": "r²SCAN", "starting_structure": "a calculated one from the Alexandria database"}, "ground_state": {"method": "r²SCAN", "program": "dft", "energy_above_hull_meV_per_atom": 9, "magnetic_order": "ferromagnetic"}, "notes_on_the_results": {"notes": ["With 2% less and more volume (steps of 0.02 in ln V), and the shape and atoms relaxed, in the same magnetic order, the pressure changes by +3.85 and −3.47 GPa, which is a bulk modulus of 183 GPa.", "The integral of the spin density's size, which is 1.87 μB per atom, changes by −0.70% when squeezed and by +0.75% when stretched, so d ln m/d ln V is 0.36. The net moment changes by −0.054 and +0.068 μB per formula unit.", "The remaining notes are on the crystal's structure and ground state.", "The crystal lies 9 meV per atom above another structure of this formula, one from our own calculations in space group Cmmm."]}, "run_times": {"this_property": ["r²SCAN relaxation in a fixed cell, 3 runs (8 atoms, 9×9×9 k-mesh, spin-polarised, 1 step): 7 to 9 s each on 16 vCPUs (AMD EPYC), summing to 23 s."]}}